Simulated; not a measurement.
{"formula": "SrCa2YTe4", "space_group": "P2/m", "property": "relaxed structure and formation energy", "method": {"name": "r²SCAN+rVV10", "program": "dft"}, "notes": ["A learned potential took the relaxation's first steps, and DFT finished it. No distortion of lower symmetry was looked for, except any that an order of spins or orbitals brings, so the crystal may be unstable against one.", "The values with spin–orbit coupling rest on a further run, with no atom moved. All the others leave it out.", "The hull is built from a list of measured and predicted phases of these elements, in the same method. Most of those were relaxed by a learned potential and then loosely by DFT, which in a few left the potential's cell as it was.", "In our tests the cohesive energies of 22 transition metals missed by 0.4 eV per atom on average, and a compound carries its elements' errors in proportion.", "The states at the Fermi level are averaged over about 0.1 eV.", "A label such as Ca1 counts that element's sites, in the structure's order.", "Our list of phases has no other structure of this formula, so none was compared."], "structure": {"cell": {"a": 7.766, "b": 4.474, "c": 7.806, "beta": 109.27}, "sites": [["Sr", "1a", 0, 0, 0], ["Ca", "1e", 0.5, 0.5, 0], ["Ca", "1g", 0.5, 0, 0.5], ["Y", "1f", 0, 0.5, 0.5], ["Te", "2m", 0.2494, 0, 0.7408], ["Te", "2n", 0.2558, 0.5, 0.2619]], "relaxed_in": "r²SCAN+rVV10", "before_relaxation": {"source": "a calculated one from the Alexandria database", "space_group": "P2/m", "cell": {"a": 7.826, "b": 4.506, "c": 7.866, "beta": 109.26}, "sites": [["Sr", "1a", 0, 0, 0], ["Ca", "1e", 0.5, 0.5, 0], ["Ca", "1g", 0.5, 0, 0.5], ["Y", "1f", 0, 0.5, 0.5], ["Te", "2m", 0.249, 0, 0.7402], ["Te", "2n", 0.2556, 0.5, 0.2624]]}}, "values": {"formation_energy_eV_per_atom": -1.831, "energy_above_hull_meV_per_atom": 37, "cohesive_energy_eV_per_atom": 4.42, "band_gap_eV": 0.0, "states_at_fermi_level_per_eV_per_atom": 0.29, "unenhanced_sommerfeld_coefficient_mJ_per_K2_per_mol_of_atoms": 0.67, "density_g_per_cm3": 4.97, "volume_Å3_per_atom": 32.01, "magnetic_order": "none", "formation_energy_with_spin_orbit_eV_per_atom": -1.822, "band_gap_with_spin_orbit_eV": 0.0, "states_at_fermi_level_with_spin_orbit_per_eV_per_atom": 0.29, "dimensions_of_bonding": 3, "is_polar": false, "nearest_neighbours_Å": {"Ca–Te": 3.12, "Y–Te": 3.14, "Sr–Te": 3.23}, "neighbours": {"Sr": "6 Te at 3.23 Å [SrTe₆ octahedron]", "Ca1": "6 Te at 3.21 Å [CaTe₆ octahedron]", "Ca2": "6 Te at 3.12 Å [CaTe₆ octahedron]", "Y": "6 Te at 3.14 Å [YTe₆ octahedron]", "Te1": "3 Ca (1 at 3.12 and 2 at 3.21 Å), 2 Y at 3.14 Å and 1 Sr at 3.23 Å", "Te2": "3 Ca (2 at 3.12 and 1 at 3.21 Å), 1 Y at 3.14 Å and 2 Sr at 3.23 Å"}, "lowest_mixture_of_other_formulas": [{"formula": "CaTe", "space_group": "Fm-3m", "share_of_atoms": 0.5, "formation_energy_eV_per_atom": -1.927, "structure_is_from": "the Materials Project"}, {"formula": "SrTe", "space_group": "Fm-3m", "share_of_atoms": 0.25, "formation_energy_eV_per_atom": -2.04, "structure_is_from": "the Materials Project"}, {"formula": "YTe", "space_group": "P6_3/mmc", "share_of_atoms": 0.25, "formation_energy_eV_per_atom": -1.578, "structure_is_by_analogy": true}], "energy_above_that_mixture_meV_per_atom": 37}, "notes_on_the_results": {"notes": ["Through its 6 Te, Sr shares edges with 2 Sr, 6 Ca and 4 Y, and corners with 6 Ca. Through its 6 Te, Ca1 shares edges with 4 Sr, 6 Ca and 2 Y, and corners with 6 Y. Through its 6 Te, Ca2 shares edges with 2 Sr, 6 Ca and 4 Y, and corners with 6 Sr. Through its 6 Te, Y shares edges with 4 Sr, 6 Ca and 2 Y, and corners with 6 Ca.", "The formation energy is relative to fcc Sr (ferromagnetic in r²SCAN+rVV10, unlike the real metal; the moments lower that metal by about 8 meV per Sr atom), fcc Ca, hcp Y (ferromagnetic in r²SCAN+rVV10, unlike the real metal; the moments lower that metal by about 40 meV per Y atom) and trigonal Te.", "The YTe in the mixture lies 35 meV per atom below a measured form, which is in space group Fm-3m (COD 9008769).", "No lower state came from starting with parallel or opposed spins. The first, coarse run had moments, which died in the relaxation."], "on_the_method": {"known_error": "On compounds with a large volume per atom in our tests, it missed measured formation enthalpies by 0.06 eV per atom and volumes by 1.7% on average. Its competing phases and elements may have used any of our builds. Put on one zero, their energies agreed within 0.13 meV per atom in nine of ten, but about one magnetic run in fifty ended in another state."}}, "run_times": {"relaxation_and_ground_state": ["The learned potential PET-MAD, first guess at the structure, which DFT may not use (8 atoms): 13 s on 4 vCPUs (AMD EPYC).", "r²SCAN+rVV10 single point, 5 runs (8 atoms): from 10 s (120 k-points, light settings) to 13 s (140 k-points, light settings) on 4 vCPUs (AMD EPYC), summing to 57 s.", "r²SCAN+rVV10 single point, 8 runs: from 8 s (8 atoms, 120 k-points, spin-polarised, light settings) to 16 s (16 atoms, 4×4×4 k-mesh, spin-polarised, light settings) on 16 vCPUs (AMD EPYC), summing to 93 s.", "r²SCAN+rVV10 relaxation, 2 runs (8 atoms, 128 k-points, spin-polarised, 5 steps): 19 to 23 s each on 16 vCPUs (AMD EPYC).", "r²SCAN+rVV10 single point with band energies (8 atoms, 168 k-points, bands at 265 k-points): 14 s on 16 vCPUs (AMD EPYC).", "r²SCAN+rVV10 single point with density of states (8 atoms, 80 k-points, 640-point k-mesh for the density of states): 11 s on 16 vCPUs (AMD EPYC).", "r²SCAN+rVV10+SOC single point with density of states (8 atoms, 80 k-points, 640-point k-mesh for the density of states): 35 s on 16 vCPUs (AMD EPYC).", "Together these used 57 vCPU-minutes."]}}